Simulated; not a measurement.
{"formula": "VMnPd2", "space_group": "P4/mmm", "property": "magnetic moments under pressure", "method": {"name": "r²SCAN, from cells of slightly less and more volume with the shape and atoms relaxed, at 0 K", "program": "dft", "known_error": "In our tests of r²SCAN on three strongly magnetic metals, the net moment's fall with pressure was within 12% of the measured one in two of them, but three times too small in YFe₂, and in 29 crystals whose d ln m/d ln V was 1 or more, another meta-GGA found no magnetic order in half, and typically differed by a factor of two in the rest."}, "notes": ["r²SCAN can give V, Cr or Mn moments that are too large, or that the real metal lacks, and may then make it far too soft. In one test, on ten metals in which a third or more of the atoms were of those elements and had at least 1 μB, three bulk moduli were 24 to 43% below the measured ones, and the rest within 18%.", "The remaining notes are on the crystal's structure and ground state.", "r²SCAN can give a metal moments that are too large, or that the real one lacks, and can choose the wrong order."], "values": {"log_moment_slope_with_log_volume": 0.66, "hydrostatic_bulk_modulus_GPa": 147}, "structure": {"cell": {"a": 3.921, "c": 3.775}, "sites": [["V", "1a", 0, 0, 0], ["Mn", "1c", 0.5, 0.5, 0], ["Pd", "2e", 0, 0.5, 0.5]], "relaxed_in": "r²SCAN", "starting_structure": "a calculated one from the Alexandria database"}, "ground_state": {"method": "r²SCAN", "program": "dft", "energy_above_hull_meV_per_atom": 7, "magnetic_order": "ferrimagnetic"}, "notes_on_the_results": {"notes": ["With 2% less and more volume (steps of 0.02 in ln V), and the shape and atoms relaxed, in the same magnetic order, the pressure changes by +3.10 and −2.79 GPa, which is a bulk modulus of 147 GPa. Each 1% of volume changes a by 0.42% and c by 0.15%.", "The integral of the spin density's size, which is 1.70 μB per atom, changes by −1.36% when squeezed and by +1.29% when stretched, so d ln m/d ln V is 0.66. The net moment changes by +0.006 and −0.007 μB per formula unit."]}, "run_times": {"this_property": ["r²SCAN relaxation in a fixed cell, 7 runs (4 atoms, 3,456 k-points, spin-polarised, 1 step): 10 to 17 s each on 16 vCPUs (AMD EPYC), summing to 94 s."]}}